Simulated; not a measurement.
{"property": "capture of carriers at a defect's level", "host": "monoclinic HfO₂", "formula": "HfO2", "space_group": "P2_1/c", "defect": "C on a site of O next to Y on a site of Hf", "symbol": "C_O–Y_Hf", "level": "(+2/+1)", "lies_on": "site 2 of O's 2 kinds (3 Hf at a mean 2.08 Å in the crystal)", "series": ["Capture at the levels of C_O–Y_Hf in monoclinic HfO₂", "Capture at the (+2/+1) level of C_O in monoclinic HfO₂, alone and with a neighbouring defect", "Capture at the (+2/+1) level of Y_Hf in monoclinic HfO₂, alone and with a neighbouring defect"], "method": "Every value is calculated by DFT, and not measured, in our plane-wave PAW DFT code. Each is under its method's name: the screened hybrid HSE06; DD-r²SCAN, which is r²SCAN with a share of 1/ε∞ = 0.22 of unscreened exact exchange; the middle-range hybrid HISS; or plain r²SCAN, whose gap is too narrow. The cell has 144 sites, on r²SCAN's lattice, with one mean-value k-point and smooth cutoffs centred on 510 eV (HSE06 and HISS) and 540 eV (DD-r²SCAN and r²SCAN). Each charge's start came from a search of many sites, shapes and spins in r²SCAN and HSE06, on an earlier build. HSE06 relaxed those starts. To find two states that a downhill path joins, one charge's structure is then given the other charge and relaxed. Each method relaxed both states at those spins, and followed each along the line through the minima, with closed shells kept unpolarised. Lower electronic states were searched for at both minima's structures, and not at the other points. The points take a looser SCF tolerance than the default, which moved a test's energy by under 0.2 meV. Where the carrier leaves its orbital on the defect, the difference of the two curves is extended as a straight line. Levels have Kumagai and Oba's correction (Phys. Rev. B 89, 195205), and count from that method's own band edges. The ions beyond the cell are added, as a second vibration that a point charge displaces, to the relaxation energies, Huang–Rhys factors, light, barriers and cross-sections. Cross-sections follow Alkauskas, Yan and Van de Walle (Phys. Rev. B 90, 075202), on each method's anharmonic curves. All take HSE06's electron–phonon coupling with the bands within 26 meV of the edge, uncorrected for the cell's charge, and a point charge's Sommerfeld factor at HSE06's harmonic mean mass. That analysis is by our own code. There is no spin–orbit coupling, dispersion term, vibrational entropy or narrowing of the gap by vibrations.", "lab_check": {"result": "This kind missed most of the marks that were set before it was compared with measurements. Only its levels passed. The figures are HSE06's, mostly for Si, Ge and GaN, and no gate oxide or silicon nitride was checked.", "levels": "Passed in HSE06 and DD-r²SCAN, and missed in the other two. 55 of 57 were found, and missed by 0.13 eV on average (10% of the gap), and by up to 0.67. DD-r²SCAN's missed by 0.13, HISS's by 0.18 and r²SCAN's by 0.28. Differences within a host missed by 0.14 eV, which is 90% of their mean size, though those over 0.2 eV had the right sign in 93% of pairs. The only three in oxides (Ga₂O₃ and ZnO) were all about 0.4 eV too shallow (34 to 71% of their depth). HSE06's gaps of GaN and AlN are 8% too narrow, and the other hybrids' 5 to 16% too wide. Oxides' gaps may be further off.", "relaxation_energies": "Missed. 20 were too large by 0.17 eV on average (53% of the measured mean), as an offset and not a factor, and the other hybrids' were larger still. In GaN about 0.07 eV of that comes from how the measured ones are defined. Changes within a host were good to 28%, and those over 0.1 eV had the right sign in 96% of pairs. Ten phonon energies were 37% too low, largely as they leave out the ions beyond the cell.", "light": "Missed. All 16 energies were too low, by 0.45 eV on average (17%; DD-r²SCAN's missed by 12% and HISS's by 11%) and by up to 1.3 in ZnO, though changes over 0.2 eV within a host all had the right sign. Ten widths in GaN were within 11% on average, but their order was unreliable.", "cross_sections": "Missed badly. 30 of 44 got a value. The 16 that release under three times their relaxation energy were off by a median factor of 10, and by up to 10⁵. The other 14 were off by a median factor of about 6,000, and by up to 10¹⁰ or more, nearly all too low, as were all 7 at attractive centres.", "barriers": "Missed. The cross-sections' own had a value for only 11, which missed by 0.02 eV on average, or as much as their size. Of the 16 classical barriers on the curves, 8 were under 0.1 eV, and the rest were 0.12 to 2.3 eV. So a high barrier or a small cross-section here doesn't show that the real capture is slow."}, "known_error": "A random sample, of 69 levels of 25 defects, was repeated in HSE06 in a cell about twice as large, at one k-point. In gaps over 2 eV the levels moved by 0.3% of the gap on average, the relaxation energies by 1.5% of their mean and the barriers by 5% of theirs. In narrower gaps those were 1.3%, 7% and 27%, the last mostly in a few cases. Cross-sections typically moved under twofold, but at worst by over 10⁵ (in Ge). By the later, fuller set of those repeats, about one in nine distances between the minima, and one in seven Huang–Rhys factors, moved by 10% or more. Searching 26 crossings in all coordinates changed their barriers by about 20% of their mean, and lowered 5 by over 0.1 eV. In a small cell, VASP's HSE06 repeated 172 sums of the two relaxation energies to 0.3% of their mean in the wider gaps, and to 0.5% in the narrower. In one more it ended in another electronic state, and was 55% higher. A barrier that rests on an extended curve is rough. Searching 61 defects again, with three times the random moves, found a lower state at 7 of their 183 stable charges (4%).", "definitions": "Q is the mass-weighted distance along the straight line from the higher charge's minimum (x = 0) to the lower's (x = 1). A charge's relaxation energy is its energy at the other's structure above its own minimum. Its phonon energy is from the cell's curvature along Q about that minimum, and its Huang–Rhys factor counts the phonons in its relaxation. A barrier on the curves is the least classical energy at which the two states meet, with the carrier at its band's edge. Tunnelling or a crossing off the line can make a real activation energy far lower, and a repulsive centre's field adds to it. Marcus's is (released − λ)²/4λ, for the mean relaxation energy λ, where the two are within twofold. A capture is inverted if it releases more than the final charge's relaxation energy. Light's energies are vertical ones, between the level and that band's edge. They're given where they lie in the gap and both charges keep the carrier on the defect, and don't show that it glows. A width is at half height, for a Gaussian. It takes one vibration along the line for all those in the cell, and so is narrower than they would give wherever soft and stiff ones both take part. A cross-section is for direct capture by many phonons alone, into one final structure, and is the coefficient over √(3kT/m), with the density-of-states mass. It leaves out capture through excited or hydrogen-like states, other vibrations, Auger capture and light, so a real one can be far larger. The carrier is taken to be in its band, though many oxides trap holes by themselves. A host's atom between the sites, with an empty site beside it, has sometimes just swung aside by about 1 Å, with its bonds whole. A small v is a vacancy.", "notes_with_values_in_HSE06_unless_they_name_another_method": ["In this host HSE06 traps a hole with no defect, about 0.11 eV from its band's edge. So a defect binds one only by as much as its level is deeper than that.", "Some of these results are doubtful; see the notes after them."], "band_gap_eV": {"HSE06": 5.72, "DD-r²SCAN": 6.58, "HISS": 6.58, "r²SCAN": 4.59}, "level_above_valence_band_eV": {"HSE06": 3.29, "DD-r²SCAN": 3.79, "HISS": 3.9, "r²SCAN": 2.52}, "distance_between_the_minima_u½Å": {"HSE06": 2.18, "DD-r²SCAN": 2.21, "HISS": 2.2, "r²SCAN": 2.16}, "longest_move_of_an_atom_Å": {"HSE06": 0.15, "DD-r²SCAN": 0.15, "HISS": 0.15, "r²SCAN": 0.15}, "part_of_each_relaxation_energy_from_ions_beyond_the_cell_eV": 0.28, "states": [{"charge": 2, "net_spin_μB": 1, "structure_in_HSE06": "One C lies between the sites, with 2 O at 1.36 to 1.41 Å, 2 Hf at 2.30 to 2.51 Å and 1 Y at 2.66 Å. One Y lies on a 7-fold site of Hf, with 6 O at 2.14 to 2.29 Å and 1 C at 2.66 Å. A 3-fold site of O is empty, 1.08 Å from the C and 2.20 Å from the Y. Those two atoms are 2.66 Å apart. Of the host's other atoms, these have drawn apart: Hf–O from 2.14 to 3.15 Å.", "relaxation_energy_eV": {"HSE06": 1.17, "DD-r²SCAN": 1.22, "HISS": 1.25, "r²SCAN": 1.11}, "phonon_energy_meV": {"HSE06": 40, "DD-r²SCAN": 41, "HISS": 42, "r²SCAN": 40}, "Huang_Rhys_factor": {"HSE06": 25.0, "DD-r²SCAN": 26.0, "HISS": 27.0, "r²SCAN": 24.0}}, {"charge": 1, "net_spin_μB": 0, "structure_in_HSE06": "One C lies 0.95 Å from a 3-fold site of O, with 2 O at 1.47 to 1.51 Å, 2 Hf at 2.22 to 2.34 Å and 1 Y at 2.58 Å. One Y lies on a 7-fold site of Hf, with 6 O at 2.15 to 2.28 Å and 1 C at 2.58 Å. Those two atoms are 2.58 Å apart. Of the host's other atoms, these have drawn apart: Hf–O from 2.14 to 3.13 Å.", "relaxation_energy_eV": {"HSE06": 1.08, "DD-r²SCAN": 1.13, "HISS": 1.17, "r²SCAN": 1.02}, "phonon_energy_meV": {"HSE06": 38, "DD-r²SCAN": 38, "HISS": 39, "r²SCAN": 37}, "Huang_Rhys_factor": {"HSE06": 25.0, "DD-r²SCAN": 26.0, "HISS": 26.0, "r²SCAN": 24.0}}], "electron_capture": {"reaction": "C_O–Y_Hf(+2) + e⁻ → C_O–Y_Hf(+1)", "centre": "attractive", "energy_released_eV": {"HSE06": 2.43, "DD-r²SCAN": 2.79, "HISS": 2.67, "r²SCAN": 2.07}, "Marcus's_barrier_eV": {"HSE06": 0.38, "DD-r²SCAN": 0.56, "HISS": 0.44, "r²SCAN": 0.23}, "emitted_light_eV": {"HSE06": 1.35, "DD-r²SCAN": 1.66, "HISS": 1.51, "r²SCAN": 1.04}, "its_width_at_0_K_eV": {"HSE06": 0.53, "DD-r²SCAN": 0.54, "HISS": 0.56, "r²SCAN": 0.51}, "absorbed_light_that_frees_the_carrier_eV": {"HSE06": 3.6, "DD-r²SCAN": 4.01, "HISS": 3.93, "r²SCAN": 3.18}, "doubts_on_the_cross_section": "An attractive centre often captures much faster through its hydrogen-like states.", "direct_multiphonon_cross_section_at_300_K_cm²": {"HSE06": 4.2e-18, "DD-r²SCAN": 4.8e-20, "HISS": 9.3e-19, "r²SCAN": 1.5e-16}, "its_range_among_the_hybrids_in_decades": 1.9, "in_HSE06": {"coupling_eV_per_u½Å": 0.024, "coupling_taken_at": "C_O–Y_Hf(+1)", "Sommerfeld_factor_at_300_K": 21.0, "coefficient_at_300_K_cm³_per_s": 3.9e-11, "cross_section_cm²": {"150 K": 2e-18, "450 K": 1.4e-17}, "its_activation_energy_near_300_K_eV": 0.06}}, "hole_capture": {"reaction": "C_O–Y_Hf(+1) + h⁺ → C_O–Y_Hf(+2)", "centre": "repulsive", "energy_released_eV": {"HSE06": 3.29, "DD-r²SCAN": 3.79, "HISS": 3.9, "r²SCAN": 2.52}, "Marcus's_barrier_eV": {"HSE06": 1.04, "DD-r²SCAN": 1.46, "HISS": 1.49, "r²SCAN": 0.49}, "emitted_light_eV": {"HSE06": 2.12, "DD-r²SCAN": 2.57, "HISS": 2.65, "r²SCAN": 1.41}, "its_width_at_0_K_eV": {"HSE06": 0.57, "DD-r²SCAN": 0.58, "HISS": 0.59, "r²SCAN": 0.55}, "absorbed_light_that_frees_the_carrier_eV": {"HSE06": 4.37, "DD-r²SCAN": 4.92, "HISS": 5.07, "r²SCAN": 3.54}, "direct_multiphonon_cross_section_at_300_K_cm²": {"HSE06": "under 1e-24", "DD-r²SCAN": "under 1e-24", "HISS": "under 1e-24", "r²SCAN": 3e-23}, "in_HSE06": {"coupling_eV_per_u½Å": 0.0051, "coupling_taken_at": "C_O–Y_Hf(+2)", "Sommerfeld_factor_at_300_K": 0.0014}}, "agreement_between_methods": {"the_level_lies": {"in the gap's upper half": "HSE06, DD-r²SCAN, HISS and r²SCAN"}, "the_lower_barrier_on_the_curves_is": {"the electron's": "HSE06, DD-r²SCAN, HISS and r²SCAN"}, "the_electron's_capture_is": {"inverted": "HSE06, DD-r²SCAN, HISS and r²SCAN"}, "the_hole's_capture_is": {"inverted": "HSE06, DD-r²SCAN, HISS and r²SCAN"}, "range_of_λ_among_the_hybrids_as_percent_of_its_mean": 7}, "atoms_in_HSE06": {"orbital_that_takes_the_carrier": "By Löwdin's projections at x = 0.5 and one k-point, which can make like atoms differ, it has 45% on C1 (mostly p), 13% on Hf2 (mostly d), 10% on O1 (mostly p), 10% on Hf1 (mostly d) and 6% on O2 (mostly p), and 1% on the half of the atoms that is furthest from the defect.", "bonds_and_near_distances_that_change_most_Å_from_+2_to_+1": ["Hf1–C1 2.513 → 2.345", "Hf3–O2 2.526 → 2.396", "O1–C1 1.362 → 1.470", "O2–C1 1.407 → 1.515", "O11–Hf2 2.083 → 2.167", "Hf2–C1 2.296 → 2.217"], "columns": "atom | place at x = 0, in Å from the defect's middle | move to x = 1, in Å | moments at x = 0 and 1, in μB | Bader charges likewise", "nearest_atoms": ["C1 | 0.59 -0.86 0.43 | -0.01 0.13 0.07 | 0.42 0.00 | 0.50 -0.08", "Y1 | -0.69 0.82 -1.17 | 0.00 -0.04 0.02 | 0.01 0.00 | 2.25 2.24", "O1 | 0.59 -1.06 -0.92 | 0.01 0.04 -0.02 | 0.13 0.00 | -1.30 -1.27", "O2 | 0.79 -2.04 1.19 | 0.00 0.01 0.10 | 0.10 0.00 | -1.28 -1.24", "Hf1 | 1.96 1.17 1.02 | -0.03 -0.04 -0.02 | 0.08 0.00 | 2.70 2.67", "O5 | -1.79 2.31 0.06 | -0.01 -0.01 0.01 | 0.00 0.00 | -1.41 -1.41", "Hf2 | -1.35 -1.49 1.49 | 0.05 0.02 -0.06 | 0.13 0.00 | 2.66 2.61", "O6 | -1.65 -0.42 -2.82 | -0.02 0.00 -0.01 | 0.00 0.00 | -1.42 -1.42", "O7 | -2.26 -0.43 -0.08 | -0.05 -0.01 -0.03 | 0.01 0.00 | -1.41 -1.41", "O9 | -0.32 -0.75 3.18 | -0.01 0.00 0.04 | 0.00 0.00 | -1.37 -1.37", "Hf3 | 1.41 -1.78 3.63 | -0.02 0.00 -0.04 | 0.01 0.00 | 2.77 2.77", "O11 | -2.17 -3.01 2.65 | 0.00 -0.02 0.00 | 0.01 0.00 | -1.40 -1.41"]}, "curves_in_HSE06": {"columns": "x | Q in u½Å | the cell's energy in eV above its own minimum, of C_O–Y_Hf(+2) | of C_O–Y_Hf(+1). Brackets mark a point that the curve leaves out, as one charge's electrons are changing their state there or before it, and a dash one that wasn't obtained.", "points": ["-1.61 | -3.52 | 2.601 | (5.032)", "-1.20 | -2.61 | 1.406 | 3.696", "-0.79 | -1.73 | 0.607 | 2.524", "-0.39 | -0.86 | 0.146 | 1.541", "0.00 | 0.00 | 0.000 | 0.800", "0.25 | 0.55 | 0.057 | 0.451", "0.50 | 1.09 | 0.227 | 0.201", "0.75 | 1.64 | 0.504 | 0.050", "1.00 | 2.18 | 0.885 | 0.000", "1.42 | 3.09 | 1.745 | 0.141", "1.86 | 4.06 | 2.948 | 0.601", "2.31 | 5.05 | 4.448 | 1.403", "2.78 | 6.07 | (6.014) | 2.605"]}, "host_crystal": {"primitive_cell_Å": ["5.1136 0.0000 -0.0068", "0.0000 5.1816 0.0000", "-0.8647 0.0000 5.2237"], "supercell_matrix": [[-1, 2, -1], [1, 2, 1], [2, -1, -1]], "nearest_image_Å": 12.4, "means_over_directions_in_r²SCAN": {"optical_permittivity": 4.55, "static_permittivity": 17.6, "mean_longitudinal_optical_phonon_meV": 83}, "masses_of_one_band_and_valley_in_HSE06": {"electron": {"density_of_states": 1.6, "harmonic_mean": 1.3}, "hole": {"density_of_states": 3.1, "harmonic_mean": 2.7}}}, "notes_on_the_results": {"notes_with_values_in_HSE06_unless_they_name_another_method": ["In C_O–Y_Hf(+2), C has left its site.", "C_O–Y_Hf(+1) is never the lowest charge (a negative U), by at least 0.16 eV: +2 and 0 are equal at 3.13 eV from the valence band's edge."]}, "run_times": ["HSE06 relaxation and search for lower electronic states in our DFT code, 3 runs (144 atoms): 33 to 41 s each on one H100.", "HSE06 in our DFT code: both charges' relaxations, the points of both curves, and the searches for lower electronic states (144 atoms): 243 s on one H100.", "HSE06 relaxation of the perfect supercell, and band edges in the primitive cell, in our DFT code (144 atoms): 19 s on one H200.", "HSE06 electron–phonon couplings with the band edges in our DFT code (144 atoms): 153 s on one H100.", "DD-r²SCAN in our DFT code: both charges' relaxations, the points of both curves, and the searches for lower electronic states (144 atoms): 320 s on one H100.", "DD-r²SCAN relaxation of the perfect supercell, and band edges in the primitive cell, in our DFT code (144 atoms): 17 s on one H200.", "HISS in our DFT code: both charges' relaxations, the points of both curves, and the searches for lower electronic states (144 atoms): 370 s on one H100.", "HISS relaxation of the perfect supercell, and band edges in the primitive cell, in our DFT code (144 atoms): 49 s on one H200.", "r²SCAN in our DFT code: both charges' relaxations, the points of both curves, and the searches for lower electronic states (144 atoms): 1,409 s on 32 vCPUs (AMD EPYC 9755).", "r²SCAN relaxation of the perfect supercell, and band edges in the primitive cell, in our DFT code (144 atoms): 20 s on 32 vCPUs (AMD EPYC)."]}